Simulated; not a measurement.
{"formula": "Li2YAsO", "space_group": "P4/mmm", "property": "orbital make-up of the electronic states", "method": {"name": "r²SCAN, with Löwdin's projections of the states", "program": "our DFT code", "known_error": "In our tests on 61 crystals, our DFT code and VASP agreed within 0.05 eV on a centre and 1 point on a share nine times in ten, but another choice of orbitals often changes a share by 10 to 60% of itself, and typically moves a centre by 0.1 eV, or by 0.3 for an early metal's d and 0.7 for a metal's p."}, "notes": ["Our DFT code projects the states on free atoms' orbitals, made orthogonal by Löwdin's method, and our own script averages over energy, so counts and shares are approximate.", "A shell's centre is the mean energy of the middle 80% of its filled states, over all its element's atoms, and its marks are the means around their 10% and 90% points. Its count includes its share of the bonds, so a formally empty shell has one too.", "What a shell has below the lowest energy that is counted, as in the 2s bands of N, O and F, is left out, so its count can be short.", "Energies are from the valence-band top, and states are counted down to −12 eV, or −17 for As 4s. A shell may have gaps between its marks, so its centre is a mean and needn't be a level. Weight in a distant band can pull a mark far out, and the centre too.", "The shares of the highest filled and the lowest empty state are means over any states that are degenerate with them. Those within 0.3 eV can differ, since a flatter band nearby can outweigh that state.", "The rest of the states lies in shells that aren't named, such as most elements' outer s, or in no orbital, as between the atoms. Most metals' empty p shells aren't projected on, so their neighbours' counts and shares take in part of that weight.", "The d shell of Y is wide enough to take in part of the neighbours' states, so its weight in the filled states can be too high."], "caution": "The crystal's structure or ground state is in some doubt; see the notes after the results.", "structure": {"cell": {"a": 4.092, "c": 4.559}, "sites": [["Li", "2e", 0, 0.5, 0.5], ["Y", "1a", 0, 0, 0], ["As", "1c", 0.5, 0.5, 0], ["O", "1b", 0, 0, 0.5]], "relaxed_in": "r²SCAN", "starting_structure": "a calculated one from the Alexandria database"}, "values": {"filled_shells": {"Y 4d": {"electrons_per_atom": 1.8, "centre_eV": -3.04, "lower_mark_eV": -7.8, "upper_mark_eV": -1.1}, "As 4s": {"electrons_per_atom": 1.5, "centre_eV": -10.0, "lower_mark_eV": -10.4, "upper_mark_eV": -9.2}, "As 4p": {"electrons_per_atom": 4.2, "centre_eV": -1.82, "lower_mark_eV": -3.5, "upper_mark_eV": -0.9}, "O 2p": {"electrons_per_atom": 5.2, "centre_eV": -3.94, "lower_mark_eV": -4.6, "upper_mark_eV": -2.4}}, "shares_within_0.3_eV_of_the_valence_band_top_percent": {"As 4p": 87, "Y 4d": 8, "O 2p": 2, "the rest": 3}, "shares_within_0.3_eV_of_the_conduction_band_bottom_percent": {"Y 4d": 85, "As 4p": 9, "the rest": 5}, "shares_of_the_highest_filled_state_percent": {"As 4p": 97, "the rest": 3}, "shares_of_the_lowest_empty_state_percent": {"Y 4d": 95, "the rest": 5}}, "ground_state": {"method": "r²SCAN", "program": "our DFT code", "energy_above_hull_meV_per_atom": 36, "magnetic_order": "none"}, "notes_on_the_results": {"notes": ["The remaining notes are on the crystal's structure and ground state.", "In r²SCAN, a gap as narrow as this crystal's is often half the real one, or less."]}, "run_times": {"this_property": ["Our DFT code, r²SCAN single point with density of states (5 atoms, 7×7×7 k-mesh, 2,352-point k-mesh for the density of states): 28 s on 4 vCPUs (Intel Xeon)."]}}